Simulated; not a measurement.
{"formula": "NaMoCl6", "space_group": "P4_2/m", "property": "Bader charges", "method": {"name": "r²SCAN+U+rVV10 (U = 2.7 eV on Mo), with Bader's analysis of the density", "program": "our DFT code", "known_error": "In our tests on over 100 crystals, our DFT code's and VASP's mean charges of an element differed by 0.01 e in the median, and by about 0.3 e at most, in perchlorates, where our DFT code's match a calculation with all the electrons."}, "notes": ["A Bader charge is not an oxidation state: in a salt it's usually smaller, and in an alloy it also counts how the atoms share the space.", "Our own script averages the atoms' charges, and gives any maximum of the density on a bond between two like atoms of a non-metal or metalloid to those atoms.", "The remaining notes are on the crystal's structure and ground state.", "r²SCAN+U+rVV10 can choose the wrong magnetic order, or give one to a crystal that really has none."], "caution": "The crystal's structure or ground state is in some doubt; see the notes after the results.", "values": {"mean_charges_e": {"Na": 0.89, "Mo": 2.18, "Cl": -0.51}, "mean_basin_volumes_Å3": {"Na": 9.4, "Mo": 11.2, "Cl": 29.9}}, "structure": {"cell": {"a": 6.185, "c": 10.525}, "sites": [["Na", "2e", 0, 0, 0.25], ["Mo", "2c", 0, 0.5, 0], ["Cl", "4j", 0.2146, 0.1845, 0], ["Cl", "8k", 0.2247, 0.6497, 0.1549]], "relaxed_in": "r²SCAN+U+rVV10 (U = 2.7 eV on Mo)", "starting_structure": "a calculated one from the Open Quantum Materials Database"}, "ground_state": {"method": "r²SCAN+U+rVV10", "program": "our DFT code", "energy_above_hull_meV_per_atom": 24, "magnetic_order": "antiferromagnetic"}, "notes_on_the_results": {"notes": ["The remaining notes are on the crystal's structure and ground state.", "Another structure of this formula, one built by analogy with a form of NaNbCl₆, in space group P2_1/c, lies 10 meV per atom below the crystal.", "The gap in r²SCAN+U+rVV10 may be too narrow, but a U on Mo or W can also open a gap in a crystal that is really a metal."]}, "run_times": {"this_property": ["Our DFT code, r²SCAN+U+rVV10 single point with Bader charges (32 atoms, 54 k-points, spin-polarised): 83 s on 16 vCPUs (Intel Xeon)."]}}